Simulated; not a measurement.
{"property": "core-level binding energies and their shifts (XPS)", "surface": "Si(110), with one H on each top Si atom", "species": "The face's own top atoms, with nothing added.", "structure_from": "r²SCAN+rVV10 in our DFT code relaxed it.", "series": ["Core levels of H-ended Si, changing the face"], "slab": "The slab was cut from the bulk crystal, with 5 atomic layers and an H-capped back. The lowest layer and its H are held. Here its cell has 60 Si and 24 H in all, on 1.25 nm².", "definition": "A binding energy is the energy that takes one electron out of that atom's core shell, with the other electrons relaxed and the nuclei held, as in the main line of an X-ray photoelectron spectrum (XPS). It counts from the clean face's vacuum level, with the substrate's own lines held where they are on the clean face, as spectra are aligned in practice. A measured spectrum counts from the sample's Fermi level, and so lies several eV lower, so it's the distances between the lines here, the substrate's included, that compare with one. A shift is this line less the other, so that a positive one is a higher binding energy. Its initial-state part is the change in the depth of the shell's Kohn–Sham level without a hole, and its final-state part is the rest, which is negative where the hole is better screened. Satellites, multiplets and vibrations are left out.", "method": "Plane-wave PAW DFT in VASP 6.6.1, in r²SCAN, HSE06 and PBEsol, all on that one structure, with a cutoff of 450 eV, real-space projectors, Gaussian smearing of 0.05 eV, a shifted 2×2 mesh, and the Coulomb kernel cut off across the vacuum. The PAW files are Si_GW and H. Each energy is the difference of two self-consistent total energies, with and without the hole (ΔSCF). The hole is spherical and has no spin, and the rest of the core is frozen. The runs have no spin. The electron leaves the slab. Our own classical correction turns the thin slab, with a hole in every cell, into a thick solid with one hole. It treats the hole as a charge in a layered dielectric (after Komsa and Pasquarello, Phys. Rev. Lett. 110, 095505, 2013), whose permittivity is the slab's own answer to a field in r²SCAN. With a hole the bands' fillings are held, with few or no empty bands, so VASP's warnings of too few bands and of their order are expected. The energy is minimised until a step gains under 3 meV, or for at most 16 steps (twice, if those still gain over 30), in PBEsol from the ground state's orbitals, and then in each other functional from the last one's. That aims at the state which grows out of the ground state, though where the hole pulls an empty level down, electrons can drift into it. HSE06 took one point of that mesh, plus r²SCAN's change from there to the whole mesh. Charges are Bader's, from critic2, and count the hole's own. They're only a rough guide to a shift, since a hole makes its atom's basin swell, and the border between two atoms of one element moves easily. A bond here is a distance within about 0.4 Å of the sum of two covalent radii.", "scale": "The calculation gives only differences, so each functional is made to match one measured line of each element, which no shift depends on: Si 2p3/2 at 107.1 eV in SiH4 gas (our estimate from the 107.3 eV that Ozaki et al., 2016 give for Si 2p, which we take for the doublet's centre).", "known_errors": "Our lab check was on bare and ended faces of Si, Ge, diamond and SiC, small organic molecules on Si and Ge, and bare III–V faces. r²SCAN missed 31 measured shifts between two lines of one element in one sample by 0.12 eV on average, or 25% of their mean size (HSE06 by 0.12 eV and PBEsol by 0.14 eV), and by 0.6 at most, and had the right sign in 24 of the 25 of 0.2 eV or more. It missed 6 distances between lines of unlike elements by 0.17 eV on average, or 0.06% (HSE06 by 0.16 eV and PBEsol by 0.24 eV), and by 0.3 at most. In a change of those from one species or surface to another it missed by 0.23 eV, or 25% of the changes' mean size. That met our own marks. On the molecules by which we chose the PAW files, r²SCAN's shifts differed on average from those of all-electron PySCF, whose whole core relaxes, by 0.18 eV for Si (7%; 6 molecules; 0.11 eV in the final-state part alone). In tests on a few insulators and semiconductors, a line moved by 0.03 eV on average and 0.16 at most with the holes twice as far apart, at the same coverage (21 holes, in PBEsol); by 0.03 eV on average and 0.10 at most with a thicker slab (9 holes, in PBEsol); by 0.01 eV on average and 0.08 at most with a finer k-mesh (15 holes, in PBEsol); by 0.03 eV on average and 0.13 at most with a cutoff of 600 eV and exact projectors (9 holes, in r²SCAN). A line also depends on its structure: bonds 0.02 Å shorter moved one molecule's Hf 4f by 0.22 eV.", "substrate": {"about": "Its own lines are of a hole on one atom near the clean slab's middle, which is only 4 Å under its outermost atoms, moved by their initial-state shifts to the mean of that element's atoms there.", "binding_energy_eV": {"Si 2p3/2": {"r²SCAN": 103.88, "HSE06": 103.96, "PBEsol": 104.03}}, "electronic_permittivity_in_the_slab's_middle_in_r²SCAN": 10.5}, "lines": [{"line": "Si 2p3/2", "atom": "Si1", "which_is": "Si bonded to H and 3 Si", "atoms_like_it_with_itself": 12, "bond_lengths_ang": {"H": [1.49], "Si": [2.34, 2.34, 2.35]}, "height_over_the_clean_face's_outermost_heavy_atom_ang": 0.0, "binding_energy_eV": {"r²SCAN": 104.13, "HSE06": 104.18, "PBEsol": 104.23}, "shifts": [{"from": "the substrate's own line", "eV": {"r²SCAN": 0.24, "HSE06": 0.22, "PBEsol": 0.2}, "initial-state_part_in_r²SCAN_eV": -0.11, "final-state_part_in_r²SCAN_eV": 0.35}], "in_r²SCAN": {"bader_charge_without_and_with_the_hole_e": [0.68, -0.77], "correction_for_the_hole's_images_already_included_eV": 2.2}}, {"line": "Si 2p3/2", "atom": "Si2", "which_is": "Si bonded to 4 Si", "atoms_like_it_with_itself": 12, "bond_lengths_ang": {"Si": [2.35, 2.35, 2.35, 2.35]}, "height_over_the_clean_face's_outermost_heavy_atom_ang": -1.9, "binding_energy_eV": {"r²SCAN": 103.92, "HSE06": 103.99, "PBEsol": 104.07}, "shifts": [{"from": "the substrate's own line", "eV": {"r²SCAN": 0.04, "HSE06": 0.03, "PBEsol": 0.04}, "initial-state_part_in_r²SCAN_eV": -0.03, "final-state_part_in_r²SCAN_eV": 0.07}], "in_r²SCAN": {"bader_charge_without_and_with_the_hole_e": [0.04, -1.53], "correction_for_the_hole's_images_already_included_eV": 2.11}}], "agreement_of_the_functionals": {"shifts_whose_sign_they_agree_on": 1, "shifts_whose_sign_they_disagree_on": 0, "other_shifts_within_0.1_eV_of_zero_in_one_or_more": 1, "their_mean_span": "0.02 eV, or 18% of the shifts' mean size"}, "structure": {"about": "In Å, with z along the outward normal. The atoms with lines are numbered, and the slab's nearest atoms follow.", "cell_ang": [[11.531, 0.0, 0.0], [0.0, 10.872, 0.0], [0.0, 0.0, 21.0]], "atoms": ["Si1 0.00 0.00 0.00", "Si2 -5.77 -2.71 -1.91", "H 0.00 0.87 1.21", "Si -1.92 -1.34 0.00", "Si 1.92 -1.34 0.00", "Si -5.77 -1.35 -3.83", "Si -3.84 -4.07 -1.91", "Si 0.00 1.37 -1.91", "Si -7.69 -4.07 -1.92", "Si -5.77 -1.34 0.00", "H -5.76 -2.21 1.21", "H -1.92 -2.22 1.21", "H 1.92 -2.21 1.21"]}, "run_times": ["the ground state of a slab in VASP, in PBEsol and then r²SCAN, with its answer to a field (84 atoms): 285 s on 16 vCPUs (AMD EPYC).", "the ground state of a slab in VASP, in PBEsol and then r²SCAN and then HSE06 (84 atoms): 600 s on 16 vCPUs (AMD EPYC).", "a core hole of a slab in VASP, in PBEsol and then r²SCAN, 3 runs (84 atoms): 174 to 314 s each on 16 vCPUs (AMD EPYC).", "a core hole of a slab in VASP, in PBEsol and then r²SCAN and then HSE06, 3 runs (84 atoms): 261 to 397 s each on 16 vCPUs (AMD EPYC, Intel Xeon)."]}